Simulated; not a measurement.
{"formula": "Lu2MgWO6", "space_group": "P1", "property": "band gap", "method": {"name": "HSE06, without phonons or spin–orbit coupling", "program": "dft", "known_error": "In our one test on a magnet of a 4d or 5d metal HSE06's gap was about 2 eV wider than the measured one, and in 44 magnetic insulators of 3d metals it missed by 0.7 eV on average."}, "notes": ["Whether the gap is direct is judged in the zone of the magnetic cell, which is twice as large as the crystal's primitive cell and folds its bands.", "Spin–orbit coupling, which is left out, may change this gap.", "An atomic sphere holds only a third to three quarters of a 4d or 5d ion's spin.", "The remaining notes are on the crystal's structure and ground state.", "The gap in r²SCAN+U may be too narrow, but a U on Mo or W can also open a gap in a crystal that is really a metal.", "The magnetic orders were compared without spin–orbit coupling, which is strong on W, and can change which is lowest.", "r²SCAN+U can choose the wrong magnetic order, or give one to a crystal that really has none."], "caution": "Some of these results are doubtful; see the notes after them.", "structure": {"cell": {"a": 5.357, "b": 5.453, "c": 5.471, "alpha": 60.96, "beta": 61.77, "gamma": 89.21}, "sites": [["Lu", "1a", 0, 0, 0], ["Lu", "1a", 0.4187, 0.499, 0.0121], ["Mg", "1a", 0.2222, 0.7817, 0.4931], ["W", "1a", 0.7095, 0.2842, 0.5019], ["O", "1a", 0.0269, 0.1014, 0.3595], ["O", "1a", 0.0556, 0.6065, 0.3412], ["O", "1a", 0.3501, 0.4258, 0.6793], ["O", "1a", 0.3953, 0.9311, 0.6653], ["O", "1a", 0.6062, 0.0906, 0.9837], ["O", "1a", 0.8017, 0.5742, 0.0392]], "relaxed_in": "r²SCAN+U (U = 3 eV on W)", "starting_structure": "a calculated one from the Alexandria database"}, "values": {"band_gap_eV": 1.84, "gap_type": "direct", "least_direct_gap_eV": 1.84, "band_gap_with_spin_orbit_eV": null, "sizes_of_the_largest_moments_within_atomic_spheres_μB": {"W": 0.85}}, "ground_state": {"method": "r²SCAN+U", "program": "dft", "energy_above_hull_meV_per_atom": 152, "band_gap_eV": 2.06, "band_gap_with_spin_orbit_eV": 2.05, "magnetic_order": "antiferromagnetic"}, "notes_on_the_results": {"notes": ["HSE06 can hold up moments and open a false gap in a compound of a 4d or 5d metal that is really a metal, as many ruthenates and molybdates are.", "HSE06 with spin–orbit coupling isn't set up here for magnets. The change that the coupling makes in r²SCAN+U would leave a gap of 1.82 eV, but what it does to this partly filled shell there needn't hold in HSE06.", "The remaining notes are on the crystal's structure and ground state.", "The lowest calculated mixture of competing phases rests on the fitted energy of W, with which that metal's compounds are usually off by 0.1 eV for each of its atoms, and seldom by over 0.3. Alloys and other metal-rich compounds of W are left out in r²SCAN+U, and one of them might lower the mixture."]}, "run_times": {"this_property": ["HSE06 single point with band energies, 2 runs (20 atoms, 32 k-points, bands at 2 k-points, spin-polarised): 89 s to 1.9 min each on 16 vCPUs (Intel Xeon).", "PBEsol+U single point, 2 runs (20 atoms, 12 k-points, spin-polarised): 12 to 18 s each on 4 vCPUs (Intel Xeon).", "PBEsol+U search for the lowest filling of the orbitals (20 atoms, 12 k-points, spin-polarised, light settings): 1.8 min on 4 vCPUs (Intel Xeon).", "Together these used 64 vCPU-minutes."]}}